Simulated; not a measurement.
{"film": "amorphous In–Ga–Zn oxide (In:Ga:Zn = 5:1:6)", "defect": "an oxygen vacancy", "method": "Plane-wave PAW DFT in VASP 6.6.1, with the potentials In_d, Ga_d_GW, Zn, O and H, at 450 eV, in a periodic amorphous cell of about 72 metal atoms, made self-consistent at the one k-point (¼, ¼, ¼). Each run begins with a rough one in PBEsol, which in a charged cell gives a BRMIX warning, as it starts from neutral atoms. Every run is a single point at a structure that r²SCAN relaxed in our DFT code, in a cell that a learned potential had quenched. A defect's structure is a minimum from a search about one site. It needn't be the lowest there, nor its charge the stable one. The cell has one defect for about 100 O, and a uniform background cancels any charge. Its O are matched to the perfect film's by the least movement, which also names any vacant site, and a distance from the defect is from the nearest of that site and its H. r²SCAN and LAK are meta-GGAs, and HSE06 is a screened hybrid. A shift is a core electron's binding energy, as XPS sees it, less its element's mean in the perfect cell. An initial-state shift has no hole, and is that of the depth of r²SCAN's 1s level, for the metals too. A shift with the hole comes from the cost in total energy of taking an electron from one atom's O 1s, In 3d, Ga 2p or Zn 2p shell and out of the cell, while the valence electrons relax, without spin, and the atoms and the other core electrons are held. That cost less the 1s level's depth is set against its mean over eight O, or two atoms of that metal, drawn at random from the perfect cell, and the difference is added to the initial-state shift. A defect's cell is aligned with the perfect one on the levels of the half of the atoms that lie furthest from the defect. The atoms described are any hydroxyl's O, the nearest metal to any H on metal and, where electrons are trapped, the nearby metal or pair of metals whose spheres gain most s electrons in r²SCAN. Beside an H, those must also match the metals that hold the electrons in our DFT code. If that leaves no O or no metal, the most changed one is added, which is that within 4 Å whose 1s level the defect moves most, up or down. In, Ga and Zn count as bonded to O within 2.65, 2.35 and 2.5 Å, and to H within 2.45, 2.2 and 2.25, and H to O within 1.3.", "film's_making": "The film is modelled by 7 cubic, periodic and stoichiometric cells of 162 atoms, with no surface and no hydrogen of their own. A learned potential cooled each from a melt, at 10 K/ps from 1,900 to 700 K, at no pressure. 1 more of this film's cells was dropped for beginning to crystallise. r²SCAN relaxed the cells to zero pressure, though a cube keeps a shear stress of about 1 GPa, and aged them: it put a vacancy (neutral, and +2) or a proton at each O, or a hydride beside each metal atom, relaxed, undid that and relaxed again, and kept any form that was over 0.04 eV lower with no O–O or metal–metal bond. A wider search can still find lower ones. A sputtered or ALD film isn't made so, and its structure may differ.", "known_errors": "An initial-state shift can have the wrong sign beside a defect: in our first 450 or so defects, r²SCAN's hole added 0.4 to 1.0 eV at a hydroxyl, and took 0.3 to 1.0 eV from a metal with trapped electrons, 0.2 ± 0.1 from a hydride's metal and 0.1 ± 0.2 from an O beside a vacancy. Beside a charged defect that was alone, with no free carriers, the shifts would be roughly 0.2 eV higher for each positive charge and lower for each negative one, which can be 100% of them, and that isn't added. The few drawn atoms leave the zero of the shifts with a hole unsure by about 0.04 eV, or 8% of a shift of 0.5 eV. In five defects' cells, a cutoff of 600 eV or four k-points moved r²SCAN's shifts by at most 0.01 eV, or 2% of their mean size. Between gases, such shifts were within about 5% of those of PySCF with all electrons, though each metal had only two or three gases. No larger cell was tried, and no second code has repeated a film.", "lab_check": "Against hydroxyls' measured O 1s shifts in eight crystalline hydroxides and oxyhydroxides, r²SCAN's were 14% (0.16 eV) off on average, mostly too small, which passes our bar of 25%. LAK's and HSE06's were 12% off. In amorphous InGaZnO₄, ZnGa₂O₄ and ZnAl₂O₄, seven separations of O 1s from a metal's line, less the same in that metal's own oxide, were 92% (0.23 eV) off in r²SCAN, which misses that bar, though the sources themselves scatter by 0.1 to 0.3 eV. The shifts of metal–metal bonds in GaSe and InSe had the right sign and were 33% too small, but are too few for a test. No shift at a vacancy or a hydride was checked.", "series": "XPS shifts: oxygen vacancies in amorphous In–Ga–Zn oxide (In:Ga:Zn = 5:1:6)", "cell": {"name": "cell 5, site 148", "atoms_with_no_defect": "In30 Ga6 Zn36 O90", "side_Å": 12.78, "film's_density_g/cm³": 6.14}, "charge": "0", "metals_about_the_vacant_site_in_the_perfect_film": "In2Zn2", "atoms_within_4_Å_of_the_defect_or_described_below,_by_their_numbers_in_this_cell,_xyz_in_Å": "the vacant site: 0.00 0.00 0.00; In 19: -1.42 -0.55 -0.98; O 147: 1.50 0.32 1.11; In 26: 1.54 -0.97 -0.58; Zn 68: 0.52 1.94 0.30; Zn 38: 0.35 -0.52 2.49; O 140: 0.56 2.22 -1.81; O 148: -1.56 -0.17 2.50; O 132: 0.84 -2.91 -0.48; O 91: -1.19 2.84 0.45; O 128: -3.17 0.35 -0.02; O 151: 1.77 -0.49 -2.65; O 111: -2.44 -2.38 -0.98; O 122: 1.10 -2.34 2.49; O 107: -1.89 -0.47 -3.02; Ga 30: 1.30 1.21 -3.20; O 114: 2.13 2.90 0.76; Ga 31: 3.06 1.31 1.59; Zn 40: -2.94 2.06 1.04; O 152: 0.09 2.26 3.01; Ga 34: 0.82 -3.63 1.19; O 130: 3.55 -1.72 -0.35", "about_this_form": ["In r²SCAN this form's highest filled level lies 0.3 to 0.7 eV under the conduction edge. "], "atoms": [{"line": "O 1s of atom 122", "is": "the most changed O within 4 Å", "neighbours_(and_how_many_O_each_metal_has)": "Ga at 1.85 Å (4 O), Zn at 1.97 Å (4 O), Zn at 2.10 Å (4 O), In at 2.24 Å (6 O)", "from_the_defect_Å": 3.59, "in_the_perfect_film": "Ga at 1.83 Å (4 O), Zn at 1.98 Å (5 O), In at 2.14 Å (6 O), Zn at 2.35 Å (5 O)", "moved_from_there_Å": 0.23, "initial-state_shift_in_r²SCAN_eV": 0.59, "of_which_the_change_from_the_perfect_film_eV": 0.58, "shift_with_the_hole_eV": {"r²SCAN": 0.73, "LAK": 0.76, "HSE06": 0.73}}, {"line": "In 3d of atom 19", "is": "a metal with a share of the trapped electrons", "neighbours": "O at 2.10, 2.10 and 2.19 Å; nearest metal In at 3.02 Å", "from_the_defect_Å": 1.81, "in_the_perfect_film": "O at 2.03, 2.03, 2.05 and 2.10 Å; nearest metal Zn at 3.31 Å", "moved_from_there_Å": 0.25, "s_electrons_gained_in_r²SCAN": 0.14, "initial-state_shift_in_r²SCAN_eV": -0.09, "of_which_the_change_from_the_perfect_film_eV": 0.0, "shift_with_the_hole_eV": {"r²SCAN": -0.76, "LAK": -0.79, "HSE06": -0.8}}, {"line": "In 3d of atom 26", "is": "a metal with a share of the trapped electrons", "neighbours": "O at 2.07, 2.12, 2.14 and 2.16 Å; nearest metal In at 3.02 Å", "from_the_defect_Å": 1.91, "in_the_perfect_film": "O at 2.07, 2.11, 2.12, 2.12 and 2.14 Å; nearest metal Zn at 3.13 Å", "moved_from_there_Å": 0.32, "s_electrons_gained_in_r²SCAN": 0.05, "initial-state_shift_in_r²SCAN_eV": 0.55, "of_which_the_change_from_the_perfect_film_eV": 0.35, "shift_with_the_hole_eV": {"r²SCAN": 0.11, "LAK": 0.08, "HSE06": 0.11}}], "other_atoms_within_4_Å": {"columns": "the atom (and its neighbours), its distance from the defect in Å, its initial-state shift in r²SCAN, and the change in that from the perfect film, in eV", "rows": ["O 147 (InGaZn2) 1.89 0.75 0.56", "Zn 68 (4 O) 2.04 0.20 0.28", "Zn 38 (4 O, was 5 O) 2.57 0.30 0.27", "O 140 (InGaZn2) 2.92 0.60 0.11", "O 148 (InGaZn) 2.95 0.51 0.24", "O 132 (In2Ga) 3.07 0.30 0.01", "O 91 (In2Zn2) 3.11 0.19 0.15", "O 128 (In3Zn) 3.19 0.21 -0.16", "O 151 (InGa2) 3.23 0.83 -0.05", "O 111 (InZn2) 3.55 -0.53 -0.10", "O 107 (In3) 3.60 -0.86 -0.34", "Ga 30 (4 O) 3.66 0.37 -0.03", "O 114 (GaZn3) 3.68 -0.53 -0.27", "Ga 31 (5 O) 3.69 -0.24 0.09", "Zn 40 (4 O) 3.73 0.14 0.01", "O 152 (InGaZn) 3.77 -0.11 0.02", "Ga 34 (4 O) 3.91 0.14 0.17", "O 130 (In2Zn) 3.96 -0.05 -0.11"]}, "initial-state_shifts_in_r²SCAN_of_the_cell's_89_O": {"mean_change_from_the_perfect_film_of_the_13_within_4_Å_eV": 0.05, "greatest_eV": {"here": 1.09, "at_the_same_sites_in_the_perfect_film": 0.98}, "number_over_+0.8_eV": {"here": 3, "at_the_same_sites_in_the_perfect_film": 3}}, "mean_seconds_for_one_hole_on_16_vCPUs,_with_the_last_two_starting_from_r²SCAN's_orbitals": {"the start in PBEsol": 253, "r²SCAN": 404, "LAK": 554, "HSE06": 2766}, "run_times": ["r²SCAN ground state, with core levels and field gradients, in VASP, 2 runs (161 to 162 atoms): 504 to 530 s each on 16 vCPUs (Intel Xeon).", "single points with a core hole in r²SCAN, then LAK, then HSE06, in VASP, 3 runs (161 atoms): 3,322 to 5,009 s each on 16 vCPUs (AMD EPYC, Intel Xeon).", "LAK ground state, with core levels and field gradients, in VASP (161 atoms): 614 s on 16 vCPUs (Intel Xeon).", "HSE06 ground state, with core levels and field gradients, in VASP (161 atoms): 2,427 s on 16 vCPUs (Intel Xeon)."]}